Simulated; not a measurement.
{"film": "amorphous In–Ga–Zn oxide (In:Ga:Zn = 1:3:2)", "defect": "one added H", "method": "Plane-wave PAW DFT in VASP 6.6.1, with the potentials In_d, Ga_d_GW, Zn, O and H, at 450 eV, in a periodic amorphous cell of about 72 metal atoms, made self-consistent at the one k-point (¼, ¼, ¼). Each run begins with a rough one in PBEsol, which in a charged cell gives a BRMIX warning, as it starts from neutral atoms. Every run is a single point at a structure that r²SCAN relaxed in our DFT code, in a cell that a learned potential had quenched. A defect's structure is a minimum from a search about one site. It needn't be the lowest there, nor its charge the stable one. The cell has one defect for about 100 O, and a uniform background cancels any charge. Its O are matched to the perfect film's by the least movement, which also names any vacant site, and a distance from the defect is from the nearest of that site and its H. r²SCAN and LAK are meta-GGAs, and HSE06 is a screened hybrid. A shift is a core electron's binding energy, as XPS sees it, less its element's mean in the perfect cell. An initial-state shift has no hole, and is that of the depth of r²SCAN's 1s level, for the metals too. A shift with the hole comes from the cost in total energy of taking an electron from one atom's O 1s, In 3d, Ga 2p or Zn 2p shell and out of the cell, while the valence electrons relax, without spin, and the atoms and the other core electrons are held. That cost less the 1s level's depth is set against its mean over eight O, or two atoms of that metal, drawn at random from the perfect cell, and the difference is added to the initial-state shift. A defect's cell is aligned with the perfect one on the levels of the half of the atoms that lie furthest from the defect. The atoms described are any hydroxyl's O, the nearest metal to any H on metal and, where electrons are trapped, the nearby metal or pair of metals whose spheres gain most s electrons in r²SCAN. Beside an H, those must also match the metals that hold the electrons in our DFT code. If that leaves no O or no metal, the most changed one is added, which is that within 4 Å whose 1s level the defect moves most, up or down. In, Ga and Zn count as bonded to O within 2.65, 2.35 and 2.5 Å, and to H within 2.45, 2.2 and 2.25, and H to O within 1.3.", "film's_making": "The film is modelled by 8 cubic, periodic and stoichiometric cells of 168 atoms, with no surface and no hydrogen of their own. A learned potential cooled each from a melt, at 10 K/ps from 1,900 to 700 K, at no pressure. r²SCAN relaxed the cells to zero pressure, though a cube keeps a shear stress of about 1 GPa, and aged them: it put a vacancy (neutral, and +2) or a proton at each O, or a hydride beside each metal atom, relaxed, undid that and relaxed again, and kept any form that was over 0.04 eV lower with no O–O or metal–metal bond. A wider search can still find lower ones. A sputtered or ALD film isn't made so, and its structure may differ.", "known_errors": "An initial-state shift can have the wrong sign beside a defect: in our first 450 or so defects, r²SCAN's hole added 0.4 to 1.0 eV at a hydroxyl, and took 0.3 to 1.0 eV from a metal with trapped electrons, 0.2 ± 0.1 from a hydride's metal and 0.1 ± 0.2 from an O beside a vacancy. Beside a charged defect that was alone, with no free carriers, the shifts would be roughly 0.2 eV higher for each positive charge and lower for each negative one, which can be 100% of them, and that isn't added. The few drawn atoms leave the zero of the shifts with a hole unsure by about 0.04 eV, or 8% of a shift of 0.5 eV. In five defects' cells, a cutoff of 600 eV or four k-points moved r²SCAN's shifts by at most 0.01 eV, or 2% of their mean size. Between gases, such shifts were within about 5% of those of PySCF with all electrons, though each metal had only two or three gases. No larger cell was tried, and no second code has repeated a film.", "lab_check": "Against hydroxyls' measured O 1s shifts in eight crystalline hydroxides and oxyhydroxides, r²SCAN's were 14% (0.16 eV) off on average, mostly too small, which passes our bar of 25%. LAK's and HSE06's were 12% off. In amorphous InGaZnO₄, ZnGa₂O₄ and ZnAl₂O₄, seven separations of O 1s from a metal's line, less the same in that metal's own oxide, were 92% (0.23 eV) off in r²SCAN, which misses that bar, though the sources themselves scatter by 0.1 to 0.3 eV. The shifts of metal–metal bonds in GaSe and InSe had the right sign and were 33% too small, but are too few for a test. No shift at a vacancy or a hydride was checked.", "series": "XPS shifts: added H atoms in amorphous In–Ga–Zn oxide (In:Ga:Zn = 1:3:2)", "cell": {"name": "cell 2, site 85", "atoms_with_no_defect": "In12 Ga36 Zn24 O96", "side_Å": 12.81, "film's_density_g/cm³": 5.48}, "charge": "−1", "hydrogen_is": "H on metal", "atoms_within_4_Å_of_the_defect_or_described_below,_by_their_numbers_in_this_cell,_xyz_in_Å": "H 168: 0.00 0.00 0.00; Ga 32: -1.04 -0.53 1.05; Ga 44: 0.87 -1.62 -1.53; Zn 60: -1.53 0.18 -1.86; O 123: 2.30 -0.71 -0.79; O 163: -2.72 -0.15 0.33; Ga 18: 2.59 -0.03 0.94; O 85: -0.01 1.35 -2.44; O 140: -0.95 -1.57 -2.16; O 97: -0.70 -0.08 2.83; Zn 69: 1.50 2.10 -1.36; O 72: -1.07 -2.34 1.43; O 152: 1.87 -1.69 1.78; O 110: 2.65 1.76 0.21; O 102: -2.03 2.48 0.70; O 150: 2.03 0.87 2.65; O 122: -2.59 1.75 -1.84; O 101: 1.22 -3.31 -0.94; O 166: 0.31 3.59 -0.56; Ga 31: 0.37 1.39 3.38; Ga 15: -1.53 3.34 -0.90; O 143: 1.33 -1.45 -3.30; Ga 40: 1.93 -3.25 0.79", "about_this_form": ["This form came from a search for H on metal, which usually isn't the lowest at this charge: in r²SCAN a hydroxyl beside a metal–metal bond is often lower.", "The film doesn't go back once this defect is undone, so its changes include a lasting rearrangement."], "atoms": [{"line": "O 1s of atom 122", "is": "the most changed O within 4 Å", "neighbours_(and_how_many_O_each_metal_has)": "Zn at 1.90 Å (3 O), Ga at 2.02 Å (5 O), Ga at 2.13 Å (5 O), In at 2.19 Å (6 O)", "from_the_defect_Å": 3.63, "in_the_perfect_film": "Ga at 1.87 Å (5 O), Zn at 1.88 Å (5 O), In at 2.07 Å (6 O)", "moved_from_there_Å": 0.4, "initial-state_shift_in_r²SCAN_eV": 0.24, "of_which_the_change_from_the_perfect_film_eV": 0.88, "shift_with_the_hole_eV": {"r²SCAN": 0.05, "LAK": 0.02, "HSE06": 0.05}}, {"line": "Ga 2p of atom 32", "is": "the nearest metal to an H on metal", "neighbours": "O at 1.85, 1.86 and 1.87 Å; H at 1.57 Å; nearest metal Ga at 3.03 Å", "from_the_defect_Å": 1.57, "in_the_perfect_film": "O at 1.82, 1.85, 1.85 and 1.86 Å; nearest metal Zn at 2.97 Å", "moved_from_there_Å": 0.23, "initial-state_shift_in_r²SCAN_eV": 0.24, "of_which_the_change_from_the_perfect_film_eV": 0.33, "shift_with_the_hole_eV": {"r²SCAN": 0.09, "LAK": 0.08, "HSE06": 0.07}}], "other_atoms_within_4_Å": {"columns": "the atom (and its neighbours), its distance from the defect in Å, its initial-state shift in r²SCAN, and the change in that from the perfect film, in eV", "rows": ["Ga 44 (4 O) 2.39 0.07 0.20", "Zn 60 (3 O, was 5 O) 2.42 0.75 0.91", "O 123 (Ga2Zn, was Ga2Zn2) 2.54 -0.18 -0.24", "O 163 (InGa2, was InGa2Zn) 2.74 0.17 0.17", "Ga 18 (5 O, was 4 O) 2.76 0.11 -0.02", "O 85 (GaZn3) 2.79 -0.18 0.30", "O 140 (Ga2Zn) 2.83 0.13 0.05", "O 97 (InGa2Zn) 2.91 0.36 -0.03", "Zn 69 (4 O, was 5 O) 2.92 0.02 0.54", "O 72 (InGaZn) 2.94 -0.17 -0.11", "O 152 (Ga2Zn) 3.08 0.04 -0.53", "O 110 (GaZn3, was GaZn2) 3.19 -0.46 -0.18", "O 102 (InGa2) 3.28 -0.58 -0.05", "O 150 (Ga2Zn2, was Ga2Zn) 3.46 0.13 0.02", "O 101 (Ga2Zn) 3.65 -0.05 -0.29", "O 166 (Ga2Zn) 3.65 -0.01 0.40", "Ga 31 (4 O) 3.68 0.04 -0.07", "Ga 15 (5 O) 3.78 0.17 0.14", "O 143 (InGa2Zn, was InGaZn2) 3.84 -0.15 0.03", "Ga 40 (4 O) 3.87 -0.11 -0.51"]}, "initial-state_shifts_in_r²SCAN_of_the_cell's_96_O": {"mean_change_from_the_perfect_film_of_the_14_within_4_Å_eV": 0.03, "greatest_eV": {"here": 1.03, "at_the_same_sites_in_the_perfect_film": 1.16}, "number_over_+0.8_eV": {"here": 2, "at_the_same_sites_in_the_perfect_film": 2}}, "rough_addition_to_the_shifts_beside_the_defect_if_it_were_alone,_with_no_background_or_free_carriers,_as_a_point_charge_in_the_film's_calculated_static_permittivity_eV": -0.23, "mean_seconds_for_one_hole_on_16_vCPUs,_with_the_last_two_starting_from_r²SCAN's_orbitals": {"the start in PBEsol": 292, "r²SCAN": 590, "LAK": 502, "HSE06": 3048}, "run_times": ["r²SCAN ground state, with core levels and field gradients, in VASP, 2 runs (168 to 169 atoms): 651 to 660 s each on 16 vCPUs (AMD EPYC).", "single points with a core hole in r²SCAN, then LAK, then HSE06, in VASP, 2 runs (169 atoms): 3,910 to 4,962 s each on 16 vCPUs (AMD EPYC, Intel Xeon).", "LAK ground state, with core levels and field gradients, in VASP (169 atoms): 984 s on 16 vCPUs (AMD EPYC).", "HSE06 ground state, with core levels and field gradients, in VASP (169 atoms): 2,594 s on 16 vCPUs (Intel Xeon)."]}